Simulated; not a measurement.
{"formula": "Tb3NiSi2", "space_group": "Pnma", "property": "electric field gradients and quadrupole couplings", "method": {"name": "r²SCAN", "program": "our DFT code", "known_error": "In our tests on 74 crystals, none a known magnet or with a U, 83 quadrupole couplings lay typically 10% from the measured ones, but small ones can be far off, and in four salts with nearly degenerate d orbitals Fe's Mössbauer splittings were mostly 1.6 to 3 times too large."}, "notes": ["The gradients are for atoms at rest. Vzz is the tensor's principal value of largest size. A coupling is the size of eQVzz/h, for the isotope's tabulated quadrupole moment Q (Stone, IAEA, INDC(NDS)-0833, 2021). A site's number counts its element's sites in the structure's order.", "The gradient at Ni is less sure than the known error says. In our repeats of gradients over 0.3 × 10²¹ V/m² that passed our other checks, our DFT code's and VASP's sizes differed by over a quarter at 17 of 48 sites of Ni and 12 of 44 of Ir, against 4% of all others.", "The gradients are those of the magnetic state, whose order, uneven filling of the orbitals or slight distortion can give a site a gradient or an asymmetry that the structure's symmetry forbids. Where it makes a site's atoms differ, the largest is given. An NQR line leaves out the hyperfine field of that order, which would split it.", "In our tests on five metals of lanthanides with 4f in the core, each relaxed in both codes, our DFT code's and VASP's gradients at atoms other than the lanthanide and Pt differed by up to a quarter, and small ones and their asymmetries by more.", "Any hyperfine field from the 4f moments of Tb is left out.", "The remaining notes are on the crystal's structure and ground state.", "Tb is calculated as trivalent, with its 4f electrons held in the core, so their moment and levels are left out. Its PAW file is pslibrary's, regenerated with an added f projector that was set by agreement with VASP."], "caution": "Some of these results are doubtful; see the notes after them.", "structure": {"cell": {"a": 11.323, "b": 4.119, "c": 11.301}, "sites": [["Tb", "4c", 0.0598, 0.25, 0.1251], ["Tb", "4c", 0.2149, 0.25, 0.8034], ["Tb", "4c", 0.3823, 0.25, 0.0576], ["Ni", "4c", 0.1285, 0.25, 0.3652], ["Si", "4c", 0.3021, 0.25, 0.493], ["Si", "4c", 0.4741, 0.25, 0.8137]], "relaxed_in": "r²SCAN", "starting_structure": "a calculated one from the Materials Project"}, "values": {"sites": {"Tb1": {"Vzz_1e21_V_per_m2": null}, "Tb2": {"Vzz_1e21_V_per_m2": null}, "Tb3": {"Vzz_1e21_V_per_m2": null}, "Ni": {"Vzz_1e21_V_per_m2": 7.93, "asymmetry": 0.45, "Vzz_axis": "at 86° to its shortest bond (to Si)", "isotope": "61Ni", "quadrupole_coupling_size_MHz": 31.1, "highest_NQR_line_MHz": 16.0}, "Si1": {"Vzz_1e21_V_per_m2": 1.61, "asymmetry": 0.81}, "Si2": {"Vzz_1e21_V_per_m2": 0.85, "asymmetry": 0.85}}}, "ground_state": {"method": "r²SCAN", "program": "our DFT code", "energy_above_hull_meV_per_atom": 0, "magnetic_order_without_4f_moments": "ferromagnetic", "kind_of_order_is_decided_in_this_method": false}, "notes_on_the_results": {"notes": ["In 10²¹ V/m², Vzz comes out as +6.67 (asymmetry 0.94) at Tb1, −11.1 (asymmetry 0.78) at Tb2 and +11.6 (asymmetry 0.43) at Tb3. That isn't given as a value, since the 4f electrons are frozen as a round shell, which leaves out their own gradient.", "By Löwdin's projections, Ni's d orbitals hold 8.85 electrons, and dxy + dx²−y² − (dxz + dyz)/2 − dz² is −0.03, with z along the axis of Vzz. These counts move charge from anions to cations, so they compare only between sites with like neighbours, and to about 0.03 electron. A positive imbalance makes Vzz more positive, but uneven p orbitals, which aren't counted, often outweigh it.", "At Si1 and Si2, a coarser mesh of k-points may change the gradient by up to a quarter, or by 0.04 × 10²¹ V/m² where it is small.", "Where the asymmetry is near 1, Vzz's sign and axis say little.", "The remaining notes are on the crystal's structure and ground state.", "The magnetic order is undecided, since a rougher run with opposed spins, which are slight within the atomic spheres, ended near or below parallel spins and wasn't followed up. DFT often gives a metal weak moments, outside its 4f shells, that the real one lacks, so this one's may not be real. In the real crystal, ordered 4f spins can induce such weak moments, and set their order."]}, "run_times": {"this_property": ["Our DFT code, r²SCAN single point with electric field gradients, 2 runs (24 atoms, spin-polarised): 90 s (192 k-points) and 2.0 min (352 k-points) on 16 vCPUs (AMD EPYC).", "Our DFT code, r²SCAN single point (24 atoms, 192 k-points, spin-polarised): 2.2 min on 16 vCPUs (AMD EPYC).", "Together these used 92 vCPU-minutes."]}}